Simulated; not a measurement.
{"series": "Capture at the levels of Be_C–C_i in diamond", "what_changes": "the charge", "about": "These values are gathered from the members' own records, and the series may have further members that aren't given here. A pair of members is compared in the methods that have both. The methods disagree on it if two put it in opposite orders, each by more than any stated margin, and it's otherwise too close to tell if one is within that margin. Signs are counted likewise. A percentage is null where the mean size is within the margin. Agreement between methods doesn't show that they're right.", "quantities": [{"quantity": "the level above the valence band, in eV", "methods_and_checks": ["DFT, in supercells of 120 to 224 sites, with the screened hybrid HSE06, r²SCAN with 1/ε∞ of exact exchange (DD-r²SCAN), the middle-range hybrid HISS and plain r²SCAN. Each has its own band edges and its own curves, along the line between the two charges' minima. A small v is a vacancy. HSE06's levels passed their lab check, missing 55 measured ones, mostly in Si, Ge and GaN, by 0.13 eV on average (10% of the gap), while HISS's and r²SCAN's failed it. HSE06's differences within a host missed by 0.14 eV, nearly their own mean size, its only three in oxides were about 0.4 eV too shallow, and no gate oxide or silicon nitride was checked."], "members": [{"member": "(+2/+1)", "note": "+1 is never the stable charge if another defect of the same atoms counts at +2 and 0. Its own record has further notes. In Be_C–C_i(+2), Be has left its site. In Be_C–C_i(+1), Be has left its site.", "HSE06": 2.81, "DD-r²SCAN": 2.85, "HISS": 3.17, "r²SCAN": 2.2}, {"member": "(+1/0)", "note": "+1 is never the stable charge if another defect of the same atoms counts at +2 and 0. Its own record has further notes. In Be_C–C_i(+1), Be has left its site. In Be_C–C_i(0), Be has left its site.", "HSE06": 2.8, "DD-r²SCAN": 3.0, "HISS": 3.16, "r²SCAN": 2.36}], "agreement": {"margin": 0.03, "all methods": {"on_each_member's_sign": {"disagree": 0}, "on_each_pair's_order": {"agree": 0, "disagree": 0}}, "DD-r²SCAN against HSE06": {"on_each_member's_sign": {"disagree": 0}, "on_each_pair's_order": {"agree": 0, "disagree": 0}, "mean_difference": 0.12, "mean_absolute_difference_as_percent_of_the_mean_size": 4.3, "mean_absolute_difference_in_changes_between_members_as_percent_of_their_mean_size": null}, "HISS against HSE06": {"on_each_member's_sign": {"disagree": 0}, "on_each_pair's_order": {"agree": 0, "disagree": 0}, "mean_difference": 0.36, "mean_absolute_difference_as_percent_of_the_mean_size": 12.8, "mean_absolute_difference_in_changes_between_members_as_percent_of_their_mean_size": null}, "r²SCAN against HSE06": {"on_each_member's_sign": {"disagree": 0}, "on_each_pair's_order": {"agree": 0, "disagree": 0}, "mean_difference": -0.525, "mean_absolute_difference_as_percent_of_the_mean_size": 18.7, "mean_absolute_difference_in_changes_between_members_as_percent_of_their_mean_size": null}}}, {"quantity": "the mean of the two charges' relaxation energies, in eV", "methods_and_checks": ["DFT, in supercells of 120 to 224 sites, with the screened hybrid HSE06, r²SCAN with 1/ε∞ of exact exchange (DD-r²SCAN), the middle-range hybrid HISS and plain r²SCAN. Each has its own band edges and its own curves, along the line between the two charges' minima. A small v is a vacancy. These missed their lab check: 20 in HSE06, mostly in GaN, were too large by 0.17 eV on average (53% of their mean), as an offset and not a factor, though changes within a host were good to 28%."], "members": [{"member": "(+2/+1)", "note": "+1 is never the stable charge if another defect of the same atoms counts at +2 and 0. Its own record has further notes. In Be_C–C_i(+2), Be has left its site. In Be_C–C_i(+1), Be has left its site. HSE06's, DD-r²SCAN's, HISS's and r²SCAN's rest on an extended curve.", "HSE06": 1.82, "DD-r²SCAN": 1.87, "HISS": 2.11, "r²SCAN": 1.75}, {"member": "(+1/0)", "note": "+1 is never the stable charge if another defect of the same atoms counts at +2 and 0. Its own record has further notes. In Be_C–C_i(+1), Be has left its site. In Be_C–C_i(0), Be has left its site.", "HSE06": 0.67, "DD-r²SCAN": 0.68, "HISS": 0.77, "r²SCAN": 0.6}], "agreement": {"margin": 0.03, "all methods": {"on_each_member's_sign": {"disagree": 0}, "on_each_pair's_order": {"disagree": 0}}, "DD-r²SCAN against HSE06": {"on_each_member's_sign": {"disagree": 0}, "on_each_pair's_order": {"disagree": 0}, "mean_difference": 0.03, "mean_absolute_difference_as_percent_of_the_mean_size": 2.4, "mean_absolute_difference_in_changes_between_members_as_percent_of_their_mean_size": 3.5}, "HISS against HSE06": {"on_each_member's_sign": {"disagree": 0}, "on_each_pair's_order": {"disagree": 0}, "mean_difference": 0.195, "mean_absolute_difference_as_percent_of_the_mean_size": 15.7, "mean_absolute_difference_in_changes_between_members_as_percent_of_their_mean_size": 16.5}, "r²SCAN against HSE06": {"on_each_member's_sign": {"disagree": 0}, "on_each_pair's_order": {"disagree": 0}, "mean_difference": -0.07, "mean_absolute_difference_as_percent_of_the_mean_size": 5.6, "mean_absolute_difference_in_changes_between_members_as_percent_of_their_mean_size": 0.0}}}, {"quantity": "the classical barrier to capturing an electron, in eV, where the level is in the gap and the curves give one under 2.5", "methods_and_checks": ["DFT, in supercells of 120 to 224 sites, with the screened hybrid HSE06, r²SCAN with 1/ε∞ of exact exchange (DD-r²SCAN), the middle-range hybrid HISS and plain r²SCAN. Each has its own band edges and its own curves, along the line between the two charges' minima. A small v is a vacancy. These missed their lab check: half of 16 in HSE06 were 0.12 to 2.3 eV where the measured activation energy is under 0.09, so a high one doesn't show that the real capture is slow."], "members": [{"member": "(+2/+1)", "note": "+1 is never the stable charge if another defect of the same atoms counts at +2 and 0. Its own record has further notes. In Be_C–C_i(+2), Be has left its site. In Be_C–C_i(+1), Be has left its site. HSE06's, DD-r²SCAN's, HISS's and r²SCAN's rest on an extended curve.", "HSE06": 0.09, "HISS": 0.05, "r²SCAN": 0.01}, {"member": "(+1/0)", "note": "+1 is never the stable charge if another defect of the same atoms counts at +2 and 0. Its own record has further notes. In Be_C–C_i(+1), Be has left its site. In Be_C–C_i(0), Be has left its site. HSE06's is 1.2 to 2.1, by where the extension begins. r²SCAN's rests on an extended curve. In HSE06 the range of the electron's barrier includes an extension from a point at which two orbitals seem to mix, which tends to be too high."}]}]}